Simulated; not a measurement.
{"material": "amorphous Si₀.₆Sr₀.₄O₁.₆ on 4H-SiC", "family": "amorphous insulators on GaN and silicon carbide", "design": {"channel": "4H-SiC", "host": "Si", "guest": "Sr", "share": 0.4, "nitrogen": 0}, "what": "one cell of amorphous Si₀.₆Sr₀.₄O₁.₆", "formula": "Sr17O69Si26", "method": "Quenched from the melt with the learned potential PET-MAD, which also gave the vibrations, and relaxed with its cell in r²SCAN (our DFT code). The gap with vibrations is from one snapshot, so its difference from the gap at rest is noisy. A gap is at Γ. It passes over one filled level for every 20 anions, and up to as many empty ones that are spread over fewer than ten atoms. The optical permittivity is from r²SCAN in VASP.", "check_against_measurements": {"summary": "Barriers for holes were compared with 18 photoemission values from three groups, mostly of simple oxides on GaN. A change of insulator within one group's values was 0.63 eV off, against 1.03 eV for predicting no change, but among the metal oxides alone it was hardly better than predicting no change. Barriers for electrons failed the same check (1.6 eV off, no better than no change), and oxynitrides, the interface's own dipole and the other properties are unchecked.", "properties": {"barrier for holes": {"bar": "missed, with an error in a change of 0.63 eV, where 0.5 was allowed and predicting no change gives 1.03", "least_change_taken_as_resolved": "0.65 eV"}}, "failed": {"barrier for electrons": "an error in a change of 1.63 eV, against a bar of 0.50 and 1.60 for predicting no change"}}, "known_limit": "Against 12 measured cases on GaN and SiC, ten of this method's conduction edges were within about 0.8 eV, as often high as low. MgO's was about 3 eV too low, and that of an oxide of Al and Ti 1.5 eV too high. So a change in the barrier for electrons between insulators was no better than predicting none.", "caveats": ["By our own rule, a cell is partly crystallised if its cations' strongest Bragg peak is over half a perfect crystal's. Glassy ones have 0.15 to 0.4 of it, and some lie between.", "The hybrid's gaps of these glasses can miss those of real films by about 2 eV either way. Silica's is 9.9 eV against a measured 8.9 (Afanas'ev and Stesmans, 2000), and MgO's barriers on GaN are 2.3 eV for holes and 0.1 for electrons, against a measured 1.2 and 2.8 (Supardan and colleagues, 2019)."], "quench_ps": 13.8, "partly_crystallised": false, "density_g_cm3": 3.237, "optical_permittivity_zz": 2.529, "gap_ev": {"r2scan": 4.492, "hse06": 5.539, "dielectric_dependent_pbe0": 7.667, "dielectric_dependent_pbe0_with_vibrations": 7.497}, "cations": {"Si": {"anions_around": 4.0, "median_bond_angstrom": 1.627}, "Sr": {"anions_around": 6.412, "median_bond_angstrom": 2.583}}, "largest_force_left_ev_angstrom": 0.046, "structure_from_learned_potential": {"lattice_angstrom": [[11.976, 0.0, 0.0], [0.0, 11.976, 0.0], [0.0, 0.0, 11.976]], "sites_fractional": [["Sr", 0.3188, 0.321, 0.2734], ["Si", 0.6126, 0.414, 0.3032], ["O", 0.8368, 0.2435, 0.4646], ["Si", 0.0619, 0.7714, 0.7536], ["O", 0.1703, 0.3482, 0.8158], ["O", 0.7532, 0.7942, 0.5213], ["Sr", 0.0106, 0.4733, 0.7653], ["Sr", 0.6325, 0.2313, 0.1052], ["Sr", 0.2853, 0.4829, 0.9981], ["O", 0.4978, 0.2219, 0.9453], ["Si", 0.805, 0.2559, 0.3319], ["O", 0.7447, 0.3729, 0.3001], ["O", 0.0107, 0.0363, 0.5956], ["O", 0.371, 0.055, 0.0249], ["O", 0.3149, 0.696, 0.461], ["O", 0.8041, 0.9791, 0.632], ["O", 0.5307, 0.3095, 0.289], ["O", 0.9167, 0.0171, 0.1976], ["O", 0.4051, 0.8517, 0.3298], ["Sr", 0.8159, 0.1944, 0.8487], ["O", 0.5567, 0.9404, 0.986], ["O", 0.8081, 0.5264, 0.0297], ["O", 0.166, 0.8516, 0.7769], ["Sr", 0.4639, 0.0528, 0.3798], ["O", 0.1, 0.8212, 0.0668], ["Sr", 0.2598, 0.9625, 0.6378], ["O", 0.1313, 0.362, 0.1899], ["O", 0.666, 0.0555, 0.827], ["O", 0.9233, 0.3088, 0.656], ["Sr", 0.3075, 0.8378, 0.9251], ["O", 0.6759, 0.9857, 0.4496], ["Si", 0.3857, 0.7821, 0.2168], ["Sr", 0.5833, 0.0374, 0.6529], ["Si", 0.5092, 0.597, 0.8968], ["O", 0.3627, 0.3134, 0.7032], ["Sr", 0.1145, 0.6805, 0.4554], ["Si", 0.4785, 0.5618, 0.1616], ["Si", 0.752, 0.4883, 0.9116], ["O", 0.2874, 0.3283, 0.4905], ["Si", 0.3357, 0.2452, 0.5812], ["Si", 0.6792, 0.9802, 0.9371], ["Sr", 0.7786, 0.7256, 0.7878], ["O", 0.4109, 0.9086, 0.5263], ["O", 0.9542, 0.8443, 0.7007], ["O", 0.0784, 0.0637, 0.393], ["O", 0.3685, 0.4919, 0.1827], ["Si", 0.408, 0.792, 0.4588], ["O", 0.1788, 0.9361, 0.2355], ["O", 0.4781, 0.6849, 0.2191], ["Si", 0.0779, 0.7059, 0.9902], ["Si", 0.1669, 0.0608, 0.2837], ["O", 0.7132, 0.3598, 0.918], ["O", 0.9002, 0.932, 0.4381], ["O", 0.9424, 0.1757, 0.0457], ["Si", 0.028, 0.9659, 0.4756], ["Si", 0.6398, 0.4873, 0.5443], ["O", 0.4956, 0.7281, 0.8588], ["Si", 0.4731, 0.9833, 0.0819], ["Si", 0.9393, 0.5092, 0.0624], ["O", 0.0731, 0.6581, 0.6828], ["Si", 0.7814, 0.9276, 0.5057], ["O", 0.4246, 0.9129, 0.7658], ["O", 0.6419, 0.5705, 0.8871], ["O", 0.6675, 0.6141, 0.591], ["O", 0.4304, 0.5092, 0.8348], ["O", 0.0028, 0.7458, 0.8808], ["O", 0.7378, 0.0571, 0.0329], ["O", 0.6014, 0.8056, 0.6739], ["Sr", 0.9301, 0.9517, 0.9951], ["O", 0.2803, 0.1182, 0.3195], ["Si", 0.6338, 0.7391, 0.5551], ["Si", 0.9291, 0.9795, 0.6926], ["O", 0.9967, 0.6325, 0.067], ["O", 0.2596, 0.7389, 0.1951], ["O", 0.7127, 0.2313, 0.663], ["O", 0.7579, 0.8703, 0.9206], ["O", 0.29, 0.1685, 0.8635], ["Si", 0.9628, 0.1383, 0.1726], ["O", 0.4247, 0.1497, 0.5609], ["Si", 0.2531, 0.2574, 0.7683], ["Si", 0.8039, 0.2992, 0.5915], ["O", 0.195, 0.6577, 0.9513], ["Si", 0.023, 0.3872, 0.2616], ["O", 0.7573, 0.4227, 0.5582], ["Si", 0.4743, 0.7924, 0.7361], ["O", 0.4068, 0.8674, 0.1129], ["O", 0.0379, 0.4114, 0.3904], ["O", 0.0073, 0.4359, 0.9726], ["O", 0.0566, 0.7527, 0.2837], ["Sr", 0.5578, 0.3348, 0.7832], ["O", 0.5389, 0.4391, 0.6143], ["O", 0.7383, 0.1596, 0.2736], ["Sr", 0.0596, 0.2506, 0.5102], ["O", 0.5935, 0.4973, 0.1948], ["O", 0.1174, 0.8733, 0.5018], ["O", 0.9348, 0.2525, 0.2645], ["O", 0.8306, 0.5277, 0.8107], ["Sr", 0.7275, 0.972, 0.2357], ["O", 0.1007, 0.134, 0.1881], ["O", 0.5336, 0.0434, 0.1836], ["Si", 0.3745, 0.1845, 0.976], ["O", 0.9408, 0.0412, 0.8082], ["O", 0.4737, 0.5926, 0.0275], ["Si", 0.1407, 0.8097, 0.2028], ["O", 0.5382, 0.7422, 0.4635], ["O", 0.9383, 0.4643, 0.1905], ["O", 0.3996, 0.712, 0.6649], ["Sr", 0.1137, 0.267, 0.0095], ["O", 0.3123, 0.2727, 0.0551], ["O", 0.2195, 0.1876, 0.6512], ["Sr", 0.3642, 0.5304, 0.6189], ["O", 0.6027, 0.4926, 0.4136]]}, "structure_after_r2scan": {"lattice_angstrom": [[12.015, -0.092, -0.16], [-0.092, 11.887, 0.002], [-0.16, 0.002, 11.942]], "sites_fractional": [["Sr", 0.3204, 0.3209, 0.2723], ["Si", 0.6152, 0.4144, 0.3031], ["O", 0.8364, 0.244, 0.4667], ["Si", 0.0604, 0.77, 0.7506], ["O", 0.1685, 0.3452, 0.8141], ["O", 0.7491, 0.798, 0.5201], ["Sr", 0.0086, 0.4746, 0.7665], ["Sr", 0.6356, 0.2299, 0.1021], ["Sr", 0.2906, 0.4802, 0.9878], ["O", 0.4928, 0.2251, 0.9478], ["Si", 0.8067, 0.2577, 0.3329], ["O", 0.747, 0.3754, 0.302], ["O", 0.0116, 0.0368, 0.5978], ["O", 0.3706, 0.0513, 0.0228], ["O", 0.3105, 0.6968, 0.4576], ["O", 0.8048, 0.983, 0.6341], ["O", 0.5337, 0.3077, 0.2876], ["O", 0.9184, 0.016, 0.2021], ["O", 0.4057, 0.8524, 0.329], ["Sr", 0.8194, 0.1972, 0.8484], ["O", 0.5551, 0.939, 0.9852], ["O", 0.811, 0.5291, 0.0292], ["O", 0.1658, 0.8507, 0.7747], ["Sr", 0.4679, 0.0572, 0.3787], ["O", 0.1018, 0.8224, 0.0638], ["Sr", 0.2613, 0.9599, 0.6347], ["O", 0.1312, 0.3622, 0.1943], ["O", 0.6635, 0.0623, 0.8315], ["O", 0.9228, 0.3077, 0.6597], ["Sr", 0.311, 0.8372, 0.9198], ["O", 0.6732, 0.9914, 0.4506], ["Si", 0.3834, 0.7802, 0.2169], ["Sr", 0.5839, 0.0399, 0.6527], ["Si", 0.5125, 0.5979, 0.8957], ["O", 0.3603, 0.3156, 0.7053], ["Sr", 0.1085, 0.6749, 0.4513], ["Si", 0.4803, 0.5613, 0.1595], ["Si", 0.7522, 0.4865, 0.912], ["O", 0.2906, 0.3356, 0.4911], ["Si", 0.3357, 0.248, 0.5807], ["Si", 0.6772, 0.9801, 0.9378], ["Sr", 0.7801, 0.7232, 0.7865], ["O", 0.4127, 0.91, 0.5255], ["O", 0.952, 0.8446, 0.7016], ["O", 0.08, 0.0628, 0.3963], ["O", 0.3713, 0.4874, 0.1741], ["Si", 0.4058, 0.7925, 0.458], ["O", 0.1802, 0.9377, 0.2366], ["O", 0.4738, 0.6819, 0.2221], ["Si", 0.0818, 0.7047, 0.9884], ["Si", 0.1668, 0.0616, 0.2878], ["O", 0.7123, 0.357, 0.9217], ["O", 0.8947, 0.9381, 0.4382], ["O", 0.9382, 0.1774, 0.0504], ["Si", 0.025, 0.9656, 0.4774], ["Si", 0.6412, 0.4871, 0.5457], ["O", 0.5008, 0.7295, 0.8574], ["Si", 0.4737, 0.9807, 0.0811], ["Si", 0.9414, 0.5076, 0.0626], ["O", 0.0686, 0.6568, 0.6786], ["Si", 0.7785, 0.9326, 0.5071], ["O", 0.4281, 0.9148, 0.7643], ["O", 0.6435, 0.5692, 0.8866], ["O", 0.669, 0.6153, 0.5934], ["O", 0.4313, 0.5093, 0.8329], ["O", 0.0043, 0.7399, 0.8774], ["O", 0.7384, 0.0521, 0.0384], ["O", 0.6015, 0.807, 0.6733], ["Sr", 0.9272, 0.9512, 0.9985], ["O", 0.2811, 0.1197, 0.3253], ["Si", 0.6321, 0.7398, 0.5557], ["Si", 0.9308, 0.981, 0.6948], ["O", 0.0049, 0.6294, 0.0668], ["O", 0.2562, 0.7379, 0.1962], ["O", 0.7116, 0.2307, 0.6617], ["O", 0.7547, 0.8715, 0.9157], ["O", 0.2882, 0.1643, 0.8595], ["Si", 0.9621, 0.1393, 0.1773], ["O", 0.4254, 0.1542, 0.5625], ["Si", 0.251, 0.256, 0.7658], ["Si", 0.8034, 0.2993, 0.5928], ["O", 0.1977, 0.6571, 0.95], ["Si", 0.0253, 0.3886, 0.265], ["O", 0.7588, 0.424, 0.5596], ["Si", 0.4762, 0.7938, 0.735], ["O", 0.4074, 0.8631, 0.1113], ["O", 0.0407, 0.4171, 0.394], ["O", 0.0026, 0.4311, 0.9725], ["O", 0.0528, 0.7551, 0.2795], ["Sr", 0.557, 0.3309, 0.7832], ["O", 0.5408, 0.4374, 0.614], ["O", 0.7412, 0.1601, 0.2711], ["Sr", 0.056, 0.2512, 0.5128], ["O", 0.5958, 0.4993, 0.1952], ["O", 0.1099, 0.8693, 0.504], ["O", 0.937, 0.2539, 0.2705], ["O", 0.8278, 0.5228, 0.8092], ["Sr", 0.7308, 0.9698, 0.2377], ["O", 0.0999, 0.1358, 0.1921], ["O", 0.5353, 0.0425, 0.1836], ["Si", 0.3708, 0.1822, 0.9753], ["O", 0.9441, 0.043, 0.8114], ["O", 0.479, 0.5954, 0.0263], ["Si", 0.1399, 0.8108, 0.2019], ["O", 0.5328, 0.7373, 0.4655], ["O", 0.9397, 0.4632, 0.1911], ["O", 0.3975, 0.7131, 0.6646], ["Sr", 0.1102, 0.2656, 0.0113], ["O", 0.3074, 0.2681, 0.0541], ["O", 0.2189, 0.1874, 0.6457], ["Sr", 0.3662, 0.5295, 0.6109], ["O", 0.6042, 0.4927, 0.4137]]}, "run_times": ["r²SCAN and HSE06 on the channel's crystal in our DFT code (8 atoms): 8 s on 16 vCPUs (Intel Xeon).", "melt, quench and vibrations of the glass with PET-MAD, 6 runs (112 atoms): 1,061 to 1,990 s each on 4 vCPUs (AMD EPYC, Intel Xeon).", "r²SCAN relaxation of the glass in our DFT code, 6 runs (112 atoms): 178 to 519 s each on 16 vCPUs (AMD EPYC, Intel Xeon).", "levels of the glass in our DFT code, once with HSE06 and twice with dielectric-dependent PBE0, 6 runs (112 atoms): 252 to 807 s each on 16 vCPUs (AMD EPYC).", "melt and quench of the insulator on the channel with PET-MAD, 10 runs (284 atoms): 754 to 1,979 s each on 16 vCPUs (AMD EPYC, Intel Xeon).", "r²SCAN relaxation of the stack in our DFT code, 10 runs (380 atoms): 244 to 595 s each on 16 vCPUs (AMD EPYC, Intel Xeon)."]}